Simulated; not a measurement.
{"formula": "Ca2PdPt", "space_group": "Fm-3m", "property": "Bader charges", "method": {"name": "r²SCAN, with Bader's analysis of the density", "program": "our DFT code", "known_error": "In our tests on over 100 crystals, our DFT code's and VASP's mean charges of an element differed by 0.01 e in the median, and by about 0.3 e at most, in perchlorates, where our DFT code's match a calculation with all the electrons."}, "notes": ["A Bader charge is not an oxidation state: in a salt it's usually smaller, and in an alloy it also counts how the atoms share the space.", "Our own script averages the atoms' charges, and gives any maximum of the density on a bond between two like atoms of a non-metal or metalloid to those atoms.", "Electrons between the atoms, as in an electride, count as an atom's unless the density has a maximum there.", "The values leave out spin–orbit coupling."], "values": {"mean_charges_e": {"Ca": 1.35, "Pd": -1.07, "Pt": -1.63}, "mean_basin_volumes_Å3": {"Ca": 12.9, "Pd": 26.8, "Pt": 31.5}}, "structure": {"cell": {"a": 6.953}, "sites": [["Ca", "8c", 0.25, 0.25, 0.25], ["Pd", "4a", 0, 0, 0], ["Pt", "4b", 0.5, 0.5, 0.5]], "relaxed_in": "r²SCAN", "starting_structure": "a calculated one from the Alexandria database"}, "ground_state": {"method": "r²SCAN", "program": "our DFT code", "energy_above_hull_meV_per_atom": 18, "magnetic_order": "none"}, "run_times": {"this_property": ["Our DFT code, r²SCAN single point with Bader charges (4 atoms, 14×14×14 k-mesh): 6 s on 4 vCPUs (AMD EPYC)."]}}